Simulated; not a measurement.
{"material": "amorphous SiO₂/largely crystalline HfO₂ with an oxide layer of 75% In and 25% Mg", "family": "dipole layers between amorphous silica and largely crystalline hafnia", "design": {"dopant": "Mg", "codopant": "In", "share": 75}, "added_cations_1e14_per_cm2": {"In": 5.44, "Mg": 1.81}, "method": "Learned potentials made this structure. NEP89 quenched the two films, and PET-MAD relaxed them, and then, with every mass set to 25 u, melted the middle of the stack at 5000 K, held it at 3200 K for 4.5 ps, cooled it to 1400 K in 9 ps and then to 100 K, and relaxed it. r²SCAN at 500 eV (PAW, Γ point, dipole correction) then relaxed it for up to 12 steps, towards 0.12 eV/Å. Atoms tagged 0 stayed where the potentials put them, and those tagged 2 moved as one body. The undoped stacks' and crystalline oxides' values were calculated beforehand in the DFT code, with the same PAW files. A threshold shift is the vacuum step of a blank, which is the same stack with a layer of HfO₂, less this stack's.", "check_against_measurements": "This method missed its check: for six elements, differences between mean shifts were 0.32 V off, where 0.25 was allowed and predicting no change gives 0.44. That supports a large change's direction, and not its size. The other quantities are unchecked. No measured shift was compared for In.", "limits": "There is no silicon channel, gate metal or fixed charge, and the layer was put at the interface by hand. The potentials have no explicit long-range electrostatics. PET-MAD's energies favour large dipoles more than r²SCAN's do, so it probably exaggerates differences between layers. The slab's free faces can set its gap. The melt's height is fixed by an assumed volume for each oxide, which the added thickness mostly repeats.", "note": "This is one small glass. Its step scatters from glass to glass by 0.6 to 1.2 V, depending on the layer, so only the mean of many is a prediction. A state's shares are as the DFT code divides it among the atoms, and another division would give other shares.", "zero_of_the_shifts": "The blank only adds HfO₂ to HfO₂, which should shift nothing, yet its vacuum step lies 0.26 ± 0.05 V from that of the stack with no layer, for an unknown cause. So the zero of these shifts is unsure by about that much, and those from the blank were mostly more negative than the measured ones.", "threshold_shift_of_all_cells_V": {"mean": -0.276, "standard_error": 0.065, "cells": 128, "mean_from_the_stack_with_no_layer": -0.012}, "r2SCAN": {"vacuum_step_hafnia_less_silica_eV": -0.978, "slab_gap_eV": 2.639, "highest_filled_state_shares": {"Si": 0.0, "O": 0.93, "Hf": 0.01, "In": 0.04, "Mg": 0.01}, "lowest_empty_state_shares": {"Si": 0.03, "O": 0.51, "Hf": 0.06, "In": 0.4, "Mg": 0.01}, "threshold_shift_V": -0.887, "largest_force_left_eV_per_angstrom": 0.051, "dopants": {"In": {"effective_coordination_number": 4.92, "oxygen_bond_angstrom": 2.138, "share_of_its_oxygens_on_Si": 0.32, "share_of_its_oxygens_on_Hf": 0.68}, "Mg": {"effective_coordination_number": 3.76, "oxygen_bond_angstrom": 1.957, "share_of_its_oxygens_on_Si": 0.67, "share_of_its_oxygens_on_Hf": 0.17}}, "Si_O_Si_bridges": 42, "oxygens_on_one_Si": 12, "O_O_bonds": 0}, "structure_from_the_learned_potentials": {"cell_angstrom": [10.5, 10.5, 29.0], "elements": "Si O O O O Si O Si O O O O O O O O Si O O O O Si Si O Si Si Si Si O O O O O O O O O Si O O O Si Si O O O Si O Si Si Si Si O O Si O O O O O O O Si Si O O Si Si O Si O O O O O O O Hf O O O O O O Hf Hf Hf Hf Hf Hf Hf O O Hf Hf Hf Hf Hf Hf Hf Hf Hf Hf O O O O O Hf O O O Hf O O Hf O O O O O O O O O O O O O Hf O O Hf O O O O O Hf O O O O O In Mg O In Mg In O O O O O In O O In In O O O", "tags": "0000011001100101111111111000100010000001101111100111010010010100111111102211121211121211122221211111122122122111212211122212221222112222111221121111111111111111111", "positions_angstrom": [[9.438, 1.567, 7.585], [3.667, 6.087, 7.744], [10.252, 8.343, 5.964], [7.912, 2.169, 7.737], [0.241, 3.894, 8.866], [9.06, 0.314, 12.26], [8.107, 4.131, 13.198], [0.986, 3.529, 7.492], [6.335, 0.138, 7.499], [5.624, 7.672, 15.912], [2.859, 0.595, 12.426], [3.45, 8.221, 9.267], [4.907, 9.695, 5.607], [1.449, 2.212, 10.864], [9.073, 8.654, 8.463], [1.741, 7.744, 12.511], [0.385, 6.94, 12.05], [8.872, 4.064, 10.618], [10.15, 6.636, 13.45], [5.696, 10.345, 15.747], [1.732, 7.215, 15.877], [6.178, 7.153, 10.894], [8.071, 3.348, 11.8], [0.134, 6.265, 17.673], [10.082, 4.933, 9.942], [6.342, 1.71, 7.854], [2.511, 9.424, 8.677], [1.383, 8.343, 6.168], [7.887, 9.888, 11.694], [2.467, 2.821, 7.615], [5.47, 8.047, 7.548], [5.261, 2.635, 7.038], [6.383, 6.181, 12.113], [9.355, 0.16, 6.804], [1.267, 4.969, 6.818], [10.402, 2.577, 6.729], [9.43, 6.233, 9.204], [3.481, 10.419, 6.019], [10.253, 1.352, 8.978], [1.79, 10.305, 9.789], [5.308, 6.453, 9.718], [2.72, 5.62, 6.498], [1.496, 2.959, 14.596], [8.668, 1.864, 12.069], [5.895, 1.8, 9.423], [5.515, 8.61, 11.255], [2.686, 2.079, 11.961], [7.583, 8.795, 6.219], [6.082, 9.27, 6.684], [5.497, 2.02, 10.964], [6.312, 9.71, 12.117], [9.063, 7.683, 9.754], [2.229, 6.995, 5.734], [10.484, 0.138, 11.476], [9.071, 9.065, 6.875], [2.196, 9.582, 5.449], [2.378, 3.056, 13.246], [1.453, 8.596, 7.774], [3.56, 4.339, 5.831], [7.572, 7.604, 10.255], [3.37, 10.364, 7.659], [10.077, 7.962, 11.006], [4.518, 7.212, 8.556], [3.714, 2.834, 6.518], [6.465, 3.216, 11.539], [0.538, 5.55, 11.132], [10.451, 0.388, 14.926], [5.404, 8.946, 14.948], [4.023, 2.629, 11.2], [0.711, 0.937, 10.21], [5.694, 0.688, 11.869], [3.457, 1.497, 5.588], [0.21, 10.025, 21.525], [3.714, 2.251, 21.733], [0.296, 8.804, 18.034], [0.16, 1.966, 14.37], [7.3, 9.097, 17.84], [7.213, 0.778, 23.114], [7.212, 6.556, 17.936], [7.208, 10.024, 21.526], [5.356, 3.729, 19.949], [5.444, 6.258, 19.634], [2.067, 3.613, 19.813], [5.46, 7.185, 23.544], [0.157, 4.947, 19.348], [3.712, 0.777, 23.112], [2.116, 2.578, 18.023], [7.188, 10.359, 19.447], [10.288, 6.527, 15.475], [1.961, 8.616, 22.009], [8.962, 3.369, 22.029], [8.959, 4.743, 23.498], [1.962, 1.928, 23.549], [8.961, 7.653, 18.108], [5.461, 8.615, 22.009], [0.191, 10.14, 19.474], [3.772, 5.121, 19.468], [7.215, 5.117, 19.456], [5.59, 7.683, 18.034], [1.913, 7.546, 17.918], [3.679, 10.259, 19.346], [7.21, 6.035, 23.124], [3.71, 6.036, 23.123], [3.814, 9.053, 14.538], [8.96, 7.184, 23.544], [5.46, 9.99, 23.476], [5.39, 8.904, 19.704], [1.959, 4.743, 23.498], [5.462, 3.367, 22.03], [3.777, 1.186, 17.656], [9.037, 6.168, 19.612], [1.953, 6.136, 19.434], [0.21, 6.034, 23.122], [7.065, 1.183, 17.89], [3.709, 4.775, 21.544], [0.212, 0.778, 23.112], [9.11, 0.859, 19.301], [6.344, 9.105, 13.623], [2.067, 8.9, 19.889], [0.21, 4.776, 21.542], [5.461, 4.743, 23.498], [7.211, 4.777, 21.543], [1.758, 0.902, 19.099], [0.211, 2.253, 21.734], [8.964, 9.988, 23.477], [1.96, 7.184, 23.542], [5.366, 0.88, 19.728], [3.711, 7.499, 21.727], [0.21, 7.498, 21.726], [8.961, 8.614, 22.009], [8.302, 2.24, 15.877], [8.976, 3.68, 19.888], [1.963, 3.367, 22.029], [8.962, 1.927, 23.551], [7.211, 7.498, 21.726], [7.213, 2.253, 21.735], [0.256, 3.378, 17.876], [7.057, 3.832, 17.973], [9.119, 3.637, 14.844], [5.464, 1.928, 23.551], [1.962, 9.99, 23.477], [3.75, 3.884, 17.751], [8.912, 8.884, 19.883], [3.706, 10.024, 21.524], [4.412, 5.238, 16.08], [2.778, 7.347, 14.205], [9.807, 0.235, 16.371], [5.736, 4.916, 13.461], [1.722, 9.675, 12.725], [3.195, 0.041, 15.938], [3.439, 9.092, 17.625], [0.674, 4.312, 14.907], [9.341, 10.38, 13.804], [8.863, 5.176, 15.877], [3.865, 6.475, 17.692], [8.755, 2.546, 18.017], [3.931, 5.821, 14.173], [1.373, 10.149, 14.724], [7.715, 0.125, 16.208], [5.46, 2.46, 18.229], [5.801, 4.005, 15.236], [9.128, 7.927, 16.101], [2.257, 2.264, 15.859]]}, "structure_after_r2SCAN": {"cell_angstrom": [10.5, 10.5, 29.0], "elements": "Si O O O O Si O Si O O O O O O O O Si O O O O Si Si O Si Si Si Si O O O O O O O O O Si O O O Si Si O O O Si O Si Si Si Si O O Si O O O O O O O Si Si O O Si Si O Si O O O O O O O Hf O O O O O O Hf Hf Hf Hf Hf Hf Hf O O Hf Hf Hf Hf Hf Hf Hf Hf Hf Hf O O O O O Hf O O O Hf O O Hf O O O O O O O O O O O O O Hf O O Hf O O O O O Hf O O O O O In Mg O In Mg In O O O O O In O O In In O O O", "tags": "0000011001100101111111111000100010000001101111100111010010010100111111102211121211121211122221211111122122122111212211122212221222112222111221121111111111111111111", "positions_angstrom": [[9.438, 1.567, 7.585], [3.667, 6.087, 7.744], [10.252, 8.343, 5.964], [7.912, 2.169, 7.737], [0.241, 3.894, 8.866], [9.053, 0.443, 12.248], [7.992, 4.346, 13.112], [0.986, 3.529, 7.492], [6.335, 0.138, 7.499], [5.485, 7.856, 15.739], [2.86, 0.746, 12.443], [3.45, 8.221, 9.267], [4.907, 9.695, 5.607], [1.477, 2.264, 10.763], [9.073, 8.654, 8.463], [1.792, 7.78, 12.467], [0.432, 7.028, 11.97], [8.93, 4.074, 10.619], [10.108, 6.743, 13.323], [5.391, 10.521, 15.535], [1.605, 7.321, 15.731], [6.165, 7.273, 10.903], [8.038, 3.453, 11.775], [0.001, 6.417, 17.524], [10.122, 4.958, 9.935], [6.342, 1.71, 7.854], [2.511, 9.424, 8.677], [1.383, 8.343, 6.168], [7.879, 10.066, 11.602], [2.467, 2.821, 7.615], [5.47, 8.047, 7.548], [5.261, 2.635, 7.038], [6.15, 6.445, 12.236], [9.355, 0.16, 6.804], [1.267, 4.969, 6.818], [10.402, 2.577, 6.729], [9.43, 6.233, 9.204], [3.481, 10.419, 6.019], [10.253, 1.352, 8.978], [1.804, 10.318, 9.784], [5.354, 6.509, 9.722], [2.72, 5.62, 6.498], [1.415, 3.111, 14.501], [8.609, 2.006, 12.24], [5.859, 1.818, 9.402], [5.558, 8.793, 11.104], [2.655, 2.201, 11.906], [7.583, 8.795, 6.219], [6.082, 9.27, 6.684], [5.458, 2.145, 10.917], [6.316, 9.88, 12.014], [9.089, 7.692, 9.752], [2.229, 6.995, 5.734], [10.419, 0.283, 11.425], [9.071, 9.065, 6.875], [2.196, 9.582, 5.449], [2.254, 3.202, 13.131], [1.453, 8.596, 7.774], [3.56, 4.339, 5.831], [7.64, 7.583, 10.384], [3.37, 10.364, 7.659], [10.167, 8.041, 10.912], [4.518, 7.212, 8.556], [3.714, 2.834, 6.518], [6.451, 3.348, 11.422], [0.591, 5.607, 11.091], [10.391, 0.494, 14.914], [5.24, 9.078, 14.736], [4.003, 2.776, 11.173], [0.73, 0.957, 10.193], [5.66, 0.846, 11.857], [3.457, 1.497, 5.588], [0.057, 10.247, 21.372], [3.562, 2.473, 21.58], [0.165, 8.952, 17.893], [0.098, 2.076, 14.362], [7.154, 9.295, 17.62], [7.06, 1.001, 22.961], [7.064, 6.745, 17.774], [7.056, 10.247, 21.374], [5.213, 3.942, 19.813], [5.294, 6.467, 19.475], [1.898, 3.816, 19.669], [5.308, 7.408, 23.392], [0.008, 5.133, 19.193], [3.56, 0.999, 22.959], [1.946, 2.747, 17.916], [7.043, 10.531, 19.29], [10.169, 6.618, 15.341], [1.808, 8.838, 21.856], [8.809, 3.591, 21.876], [8.807, 4.965, 23.345], [1.81, 2.151, 23.396], [8.82, 7.829, 17.927], [5.309, 8.838, 21.856], [0.03, 10.316, 19.312], [3.63, 5.332, 19.334], [7.073, 5.327, 19.301], [5.428, 7.86, 17.851], [1.78, 7.712, 17.744], [3.545, 10.437, 19.227], [7.058, 6.258, 22.971], [3.558, 6.258, 22.97], [3.674, 9.064, 14.25], [8.808, 7.407, 23.391], [5.307, 10.212, 23.323], [5.258, 9.094, 19.524], [1.806, 4.965, 23.345], [5.31, 3.59, 21.877], [3.646, 1.37, 17.603], [8.898, 6.369, 19.449], [1.818, 6.339, 19.276], [0.058, 6.257, 22.969], [6.887, 1.349, 17.73], [3.557, 4.998, 21.391], [0.06, 1.001, 22.959], [8.949, 1.049, 19.147], [6.314, 9.3, 13.53], [1.926, 9.104, 19.74], [0.058, 4.999, 21.39], [5.308, 4.966, 23.345], [7.059, 5.0, 21.39], [1.588, 1.077, 18.962], [0.059, 2.476, 21.581], [8.812, 10.21, 23.324], [1.807, 7.407, 23.39], [5.241, 1.063, 19.639], [3.559, 7.721, 21.574], [0.058, 7.721, 21.573], [8.809, 8.837, 21.856], [8.133, 2.346, 15.694], [8.828, 3.883, 19.724], [1.811, 3.59, 21.876], [8.81, 2.15, 23.398], [7.058, 7.721, 21.573], [7.061, 2.476, 21.582], [0.106, 3.544, 17.715], [6.902, 4.016, 17.841], [9.032, 3.723, 14.708], [5.312, 2.15, 23.398], [1.81, 10.212, 23.325], [3.598, 4.032, 17.669], [8.74, 9.08, 19.709], [3.554, 10.246, 21.371], [4.322, 5.186, 16.015], [2.737, 7.239, 14.138], [9.657, 0.384, 16.322], [5.679, 4.935, 13.394], [2.153, 9.641, 12.991], [3.198, 0.249, 15.855], [3.337, 9.249, 17.478], [0.574, 4.456, 14.772], [9.334, 10.448, 13.768], [8.765, 5.234, 15.771], [3.75, 6.605, 17.503], [8.596, 2.722, 17.856], [3.818, 5.706, 14.114], [1.363, 10.318, 14.796], [7.519, 0.302, 16.041], [5.319, 2.634, 18.15], [5.714, 3.975, 15.146], [9.011, 8.038, 15.927], [2.226, 2.487, 15.762]]}, "run_times": ["melt and quench of 2 cells with the learned potential PET-MAD, 64 runs (163 atoms): 2,043 to 5,865 s each on 4 vCPUs (AMD EPYC, Intel Xeon).", "r²SCAN relaxation, 128 runs (163 atoms): 87 to 713 s each on 16 vCPUs (AMD EPYC, Intel Xeon).", "HSE06 single point, 4 runs (163 atoms): 634 to 851 s each on 16 vCPUs (AMD EPYC, Intel Xeon)."]}